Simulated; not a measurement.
{"formula": "TiAl2Si", "space_group": "I4/mmm", "property": "plasma frequency and Fermi velocity", "method": {"name": "r²SCAN", "program": "The DFT code and BoltzTraP2 26.3.1", "known_error": "In our tests on 28 metals, its plasma frequencies missed the measured ones by 13% in the median and were mostly too high, most of all in the magnets Fe and FeSn, at 1.7 and 2.6 times the measured."}, "notes": ["BoltzTraP2 interpolated the bands from 330 irreducible k-points. The sums over the Fermi surface are at 300 K, without spin–orbit coupling. The plasma frequency is Drude's, unscreened. All electrons are taken to have one mean free path λ, which isn't calculated. Correlations that make electrons heavier are left out."], "values": {"plasma_frequency_eV": 3.74, "rms_fermi_velocity_1e5_m_per_s": 4.13, "resistivity_times_mean_free_path_1e-16_ohm_m2": 15.9, "lowest_plasma_frequency_eV": 3.67, "highest_plasma_frequency_eV": 3.88, "resistivity_times_mean_free_path_along_best_axis_1e-16_ohm_m2": 15.6, "resistivity_times_mean_free_path_along_worst_axis_1e-16_ohm_m2": 16.1}, "structure": {"cell": {"a": 3.723, "c": 8.553}, "sites": [["Ti", "2a", 0, 0, 0], ["Al", "4d", 0, 0.5, 0.25], ["Si", "2b", 0, 0, 0.5]], "relaxed_in": "r²SCAN", "starting_structure": "a calculated one from the Alexandria database"}, "ground_state": {"method": "r²SCAN", "program": "dft", "energy_above_hull_meV_per_atom": 28, "magnetic_order": "none"}, "notes_on_the_results": {"notes": ["The plasma frequency is 3.67 eV in the ab plane and 3.88 along c, with a root mean square of 3.74. On their own k-mesh, these sums have 0.46 states per eV and atom at the Fermi level.", "The resistivity times λ is 16.1 × 10⁻¹⁶ Ω m² in the ab plane and 15.6 along c, with a harmonic mean of 15.9."]}, "run_times": {"this_property": ["r²SCAN single point with band energies, 3 runs (4 atoms, 864 k-points): from 9 s (bands at 117 k-points) to 10 s (bands at 330 k-points) on 4 vCPUs (AMD EPYC), summing to 28 s.", "BoltzTraP2, band interpolation and Boltzmann transport, 2 runs (4 atoms, 4 bands): 7 s (117 irreducible k-points) and 7 s (330 irreducible k-points) on 4 vCPUs (Intel Xeon).", "Together these used 2.8 vCPU-minutes."]}}